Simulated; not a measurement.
{"formula": "MnPt6Ag", "space_group": "P4/mmm", "property": "Bader charges", "method": {"name": "r²SCAN, with Bader's analysis of the density", "program": "our DFT code", "known_error": "In our tests on over 100 crystals, our DFT code's and VASP's mean charges of an element differed by 0.01 e in the median, and by about 0.3 e at most, in perchlorates, where our DFT code's match a calculation with all the electrons."}, "notes": ["Sites are numbered by element in the order of the structure's list, and are given only where an element's atoms differ by 0.05 e or more.", "A Bader charge is not an oxidation state: in a salt it's usually smaller, and in an alloy it also counts how the atoms share the space.", "Our own script averages the atoms' charges, and gives any maximum of the density on a bond between two like atoms of a non-metal or metalloid to those atoms.", "Electrons between the atoms, as in an electride, count as an atom's unless the density has a maximum there.", "The values leave out spin–orbit coupling.", "The remaining notes are on the crystal's structure and ground state.", "r²SCAN can give a metal moments that are too large, or that the real one lacks, and can choose the wrong order."], "structure": {"cell": {"a": 3.937, "c": 7.891}, "sites": [["Mn", "1a", 0, 0, 0], ["Pt", "1c", 0.5, 0.5, 0], ["Pt", "1d", 0.5, 0.5, 0.5], ["Pt", "4i", 0, 0.5, 0.2431], ["Ag", "1b", 0, 0, 0.5]], "relaxed_in": "r²SCAN", "starting_structure": "a calculated one from the Alexandria database"}, "values": {"mean_charges_e": {"Mn": 1.15, "Pt": -0.25, "Ag": 0.33}, "charges_of_unlike_sites_e": {"Pt1": -0.3, "Pt2": -0.16, "Pt3": -0.25}, "mean_basin_volumes_Å3": {"Mn": 9.5, "Pt": 16.6, "Ag": 13.4}}, "ground_state": {"method": "r²SCAN", "program": "our DFT code", "energy_above_hull_meV_per_atom": 27, "magnetic_order": "antiferromagnetic"}, "run_times": {"this_property": ["Our DFT code, r²SCAN single point with Bader charges (16 atoms, 392 k-points, spin-polarised): 38 s on 16 vCPUs (AMD EPYC)."]}}